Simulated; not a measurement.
{"formula": "CrW3(PO4)6", "space_group": "P1", "property": "band gap", "method": {"name": "HSE06, without phonons or spin–orbit coupling", "program": "dft", "known_error": "In our tests on 44 magnetic insulators of 3d metals, HSE06 missed the measured gap, mostly an edge of absorption, by 0.7 eV on average, and was usually too wide."}, "notes": ["Those differ slightly, which adds to the error of any difference between the runs, and can by itself fail a check.", "The least direct gap is taken within one spin.", "Spin–orbit coupling, which is left out, may change this gap.", "An atomic sphere holds only a third to three quarters of a 4d or 5d ion's spin.", "Coordinates of k are in the reciprocal axes of the conventional cell.", "The remaining notes are on the crystal's structure and ground state.", "The gap in r²SCAN+U may be too narrow, but a U on Mo or W can also open a gap in a crystal that is really a metal.", "The magnetic orders were compared without spin–orbit coupling, which is strong on W, and can change which is lowest.", "r²SCAN+U can choose the wrong magnetic order, or give one to a crystal that really has none.", "With a U, an order of the d orbitals can distort a crystal far more than it really does."], "caution": "Some of these results are doubtful; see the notes after them.", "values": {"band_gap_eV": 1.49, "gap_type": "indirect", "valence_top_at": "zone-boundary point k = (0.5, 0, −0.5)", "conduction_bottom_at": "Γ", "least_direct_gap_eV": 1.55, "least_direct_gap_at": "zone-boundary point k = (0, 0.5, 0)", "band_gap_with_spin_orbit_eV": null, "sizes_of_the_largest_moments_within_atomic_spheres_μB": {"Cr": 2.44, "W": 0.43}}, "structure": {"cell": {"a": 8.52, "b": 8.533, "c": 8.801, "alpha": 118.65, "beta": 90.06, "gamma": 119.77}, "sites": [["Cr", "1a", 0, 0, 0], ["W", "1a", 0.2103, 0.4232, 0.6429], ["W", "1a", 0.5, 0.9943, 0.4913], ["W", "1a", 0.7097, 0.4153, 0.1318], ["P", "1a", 0.1105, 0.4858, 0.3058], ["P", "1a", 0.3132, 0.2016, 0.8145], ["P", "1a", 0.3817, 0.2027, 0.3092], ["P", "1a", 0.6095, 0.9272, 0.8234], ["P", "1a", 0.8245, 0.9279, 0.3133], ["P", "1a", 0.8854, 0.4957, 0.8136], ["O", "1a", 0.0776, 0.5221, 0.7887], ["O", "1a", 0.1158, 0.3121, 0.1468], ["O", "1a", 0.139, 0.4957, 0.482], ["O", "1a", 0.1559, 0.0403, 0.8404], ["O", "1a", 0.2063, 0.0401, 0.148], ["O", "1a", 0.2618, 0.7043, 0.3382], ["O", "1a", 0.2823, 0.3613, 0.8091], ["O", "1a", 0.3454, 0.3297, 0.486], ["O", "1a", 0.3513, 0.0865, 0.6384], ["O", "1a", 0.4457, 0.0781, 0.3436], ["O", "1a", 0.4509, 0.7095, 0.7894], ["O", "1a", 0.5037, 0.3524, 0.9763], ["O", "1a", 0.5515, 0.3752, 0.2939], ["O", "1a", 0.5572, 0.9273, 0.6521], ["O", "1a", 0.5962, 0.0983, 0.9869], ["O", "1a", 0.6295, 0.8829, 0.3362], ["O", "1a", 0.7349, 0.2897, 0.6324], ["O", "1a", 0.7999, 0.9624, 0.845], ["O", "1a", 0.82, 0.7292, 0.2729], ["O", "1a", 0.8491, 0.9675, 0.1635], ["O", "1a", 0.8594, 0.4508, 0.9636], ["O", "1a", 0.8855, 0.6847, 0.8494], ["O", "1a", 0.9148, 0.4582, 0.2689], ["O", "1a", 0.9809, 0.1212, 0.4985]], "relaxed_in": "r²SCAN+U (U = 1 eV on Cr and 3 eV on W)", "starting_structure": "a calculated one from the Materials Project"}, "ground_state": {"method": "r²SCAN+U", "program": "dft", "energy_above_hull_meV_per_atom": 4, "band_gap_eV": 1.48, "band_gap_with_spin_orbit_eV": 1.46, "magnetic_order": "ferrimagnetic", "kind_of_order_is_decided_in_this_method": false}, "notes_on_the_results": {"notes": ["Both edges belong to the spin of the negative moments.", "HSE06 can hold up moments and open a false gap in a compound of a 4d or 5d metal that is really a metal, as many ruthenates and molybdates are.", "HSE06 with spin–orbit coupling isn't set up here for magnets. The change that the coupling makes in r²SCAN+U would leave a gap of 1.47 eV, but what it does to this partly filled shell there needn't hold in HSE06.", "The remaining notes are on the crystal's structure and ground state.", "The crystal's relaxation began in space group R3 with 34 atoms in the primitive cell, and didn't keep that symmetry.", "The magnetic order is undecided, since the lowest states are too close to rank with confidence."]}, "run_times": {"this_property": ["HSE06 single point with band energies (34 atoms, 3×3×3 k-mesh, bands at 7 k-points, spin-polarised): 2.5 min on 32 vCPUs (Intel Xeon).", "PBEsol+U single point, 2 runs (34 atoms, 8 k-points, spin-polarised): 26 to 28 s each on 4 vCPUs (Intel Xeon 6975P-C).", "PBEsol+U search for the lowest filling of the orbitals (34 atoms, 8 k-points, spin-polarised, light settings): 34 s on 16 vCPUs (AMD EPYC).", "HSE06 single point with band energies (34 atoms, 3×3×3 k-mesh, bands at 7 k-points, spin-polarised): 6.0 min on 32 vCPUs (AMD EPYC).", "Together these used 4.8 vCPU-hours."]}}